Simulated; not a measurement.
{"series": "Permittivity and gap: perovskite ATiO₃ with 1 Zn for A in 8 formula units, stress-free", "what_changes": "A", "about": "These values are gathered from the members' own records, and the series may have further members that aren't given here. A pair of members is compared in the methods that have both. The methods disagree on it if two put it in opposite orders, each by more than any stated margin, and it's otherwise too close to tell if one is within that margin. Signs are counted likewise. A percentage is null where the mean size is within the margin. Agreement between methods doesn't show that they're right.", "quantities": [{"quantity": "1000 over the mean static permittivity", "methods_and_checks": [{"for": ["Ba"], "about": "DFT in VASP at 0 K, in small ordered cells, from structures that the learned potential PET-MAD proposed. Each functional has its own relaxations. A ferroelectric cell's permittivity is that of one frozen domain. So a dopant or strain that makes it more polar can lower it here, and yet raise it at room temperature, by bringing the Curie point nearer. No such permittivity has a check against measurements. Of the checks against measurements that bear on such cells, r²SCAN+rVV10 passed 2 and missed 3, as the members' records say. It missed the check of changes with doping and alloying. A doped cell is one arrangement in one shape of cell, either of which can decide the sign of a change."}, {"for": ["Ca"], "about": "DFT in VASP at 0 K, in small ordered cells, from structures that the learned potential PET-MAD proposed. Each functional has its own relaxations. A ferroelectric cell's permittivity is that of one frozen domain. So a dopant or strain that makes it more polar can lower it here, and yet raise it at room temperature, by bringing the Curie point nearer. No such permittivity has a check against measurements. Of the checks against measurements that bear on such cells, r²SCAN+rVV10 passed 2 and missed 3, as the members' records say. It missed the check of changes with doping and alloying. A doped cell is one arrangement in one shape of cell, either of which can decide the sign of a change. Undoped CaTiO₃'s permittivity in r²SCAN+rVV10 is about 290 to 590 along its axes, against a measured 170 at room temperature (quoted by Železný and others)."}, {"for": ["Sr"], "about": "DFT in VASP at 0 K, in small ordered cells, from structures that the learned potential PET-MAD proposed. Each functional has its own relaxations. A ferroelectric cell's permittivity is that of one frozen domain. So a dopant or strain that makes it more polar can lower it here, and yet raise it at room temperature, by bringing the Curie point nearer. No such permittivity has a check against measurements. Of the checks against measurements that bear on such cells, r²SCAN+rVV10 passed 2 and missed 3, as the members' records say. It missed the check of changes with doping and alloying. A doped cell is one arrangement in one shape of cell, either of which can decide the sign of a change. Undoped SrTiO₃ is slightly ferroelectric here in r²SCAN+rVV10 and PBEsol, but not in the LDA, so a change that undoes this can raise its permittivity. The real crystal isn't polar even when cold, because of its ions' quantum motion, which is left out here."}], "members": [{"member": "Ba", "note": "By formal charges, its ions' shifts give a polarisation in µC/cm² of 38.4 in r²SCAN+rVV10, 38.7 in PBEsol and 33.6 in the LDA. Its own record lists a doubt.", "r²SCAN+rVV10": 7.8, "PBEsol": 8.2, "LDA": 9.2}, {"member": "Ca", "note": "By formal charges, its ions' shifts give a polarisation in µC/cm² of 25.5 in r²SCAN+rVV10, 26.6 in PBEsol and 23.5 in the LDA. Its own record lists a doubt.", "r²SCAN+rVV10": 11.6, "PBEsol": 10.6, "LDA": 13.0}, {"member": "Sr", "note": "By formal charges, its ions' shifts give a polarisation in µC/cm² of 29.3 in r²SCAN+rVV10, 30.2 in PBEsol and 27.6 in the LDA. Its own record lists a doubt.", "r²SCAN+rVV10": 10.9, "PBEsol": 9.2, "LDA": 12.2}], "agreement": {"margin": 0.4, "all methods": {"on_each_member's_sign": {"agree": 3, "disagree": 0}, "on_each_pair's_order": {"agree": 3, "disagree": 0}}, "PBEsol against r²SCAN+rVV10": {"on_each_member's_sign": {"agree": 3, "disagree": 0}, "on_each_pair's_order": {"agree": 3, "disagree": 0}, "mean_difference": -0.767, "mean_absolute_difference_as_percent_of_the_mean_size": 10.2, "mean_absolute_difference_in_changes_between_members_as_percent_of_their_mean_size": 55.3}, "LDA against r²SCAN+rVV10": {"on_each_member's_sign": {"agree": 3, "disagree": 0}, "on_each_pair's_order": {"agree": 3, "disagree": 0}, "mean_difference": 1.37, "mean_absolute_difference_as_percent_of_the_mean_size": 13.5, "mean_absolute_difference_in_changes_between_members_as_percent_of_their_mean_size": 2.6}}}, {"quantity": "the permittivity between fields of ±1 MV/cm along the most polarisable axis", "methods_and_checks": ["DFT in VASP at 0 K, in small ordered cells, from structures that the learned potential PET-MAD proposed. Each functional has its own relaxations. Of the checks against measurements that bear on such cells, r²SCAN+rVV10 passed none and missed 1, as the members' records say. A doped cell is one arrangement in one shape of cell, either of which can decide the sign of a change."], "members": [{"member": "Ba", "note": "Its own record lists a doubt.", "r²SCAN+rVV10": 114.0, "PBEsol": 118.0, "LDA": 113.0}, {"member": "Ca", "note": "Its own record lists a doubt.", "r²SCAN+rVV10": 118.0, "PBEsol": 128.0, "LDA": 100.0}, {"member": "Sr", "note": "Its own record lists a doubt.", "r²SCAN+rVV10": 124.0, "PBEsol": 137.0, "LDA": 115.0}], "agreement": {"margin": 3.4, "all methods": {"on_each_member's_sign": {"agree": 3, "disagree": 0}, "on_each_pair's_order": {"agree": 1, "disagree": 1, "too_close_to_tell": 1}}, "PBEsol against r²SCAN+rVV10": {"on_each_member's_sign": {"agree": 3, "disagree": 0}, "on_each_pair's_order": {"agree": 3, "disagree": 0}, "mean_difference": 9.0, "mean_absolute_difference_as_percent_of_the_mean_size": 7.6, "mean_absolute_difference_in_changes_between_members_as_percent_of_their_mean_size": 90.0}, "LDA against r²SCAN+rVV10": {"on_each_member's_sign": {"agree": 3, "disagree": 0}, "on_each_pair's_order": {"agree": 1, "disagree": 1, "too_close_to_tell": 1}, "mean_difference": -9.33, "mean_absolute_difference_as_percent_of_the_mean_size": 7.9, "mean_absolute_difference_in_changes_between_members_as_percent_of_their_mean_size": 170.0}}}, {"quantity": "the gap, in eV", "methods_and_checks": ["DFT in VASP at 0 K, in small ordered cells, from structures that the learned potential PET-MAD proposed. Each functional has its own relaxations, but for the hybrids and any G₀W₀, which are on the r²SCAN+rVV10 structures. Of the checks against measurements that bear on such cells, HSE06 passed 1 and missed none, as the members' records say. A doped cell is one arrangement in one shape of cell, either of which can decide the sign of a change."], "members": [{"member": "Ba", "note": "Its own record lists a doubt.", "r²SCAN+rVV10": 2.12, "PBEsol": 1.76, "LDA": 1.74, "HSE06": 3.3, "dielectric-dependent hybrid": 3.31}, {"member": "Ca", "note": "Its own record lists a doubt.", "r²SCAN+rVV10": 2.85, "PBEsol": 2.47, "LDA": 2.48, "HSE06": 4.04, "dielectric-dependent hybrid": 4.0}, {"member": "Sr", "note": "Its own record lists a doubt.", "r²SCAN+rVV10": 2.6, "PBEsol": 2.22, "LDA": 2.17, "HSE06": 3.74, "dielectric-dependent hybrid": 3.74}], "agreement": {"margin": 0.02, "all methods": {"on_each_member's_sign": {"agree": 3, "disagree": 0}, "on_each_pair's_order": {"agree": 3, "disagree": 0}}, "PBEsol against r²SCAN+rVV10": {"on_each_member's_sign": {"agree": 3, "disagree": 0}, "on_each_pair's_order": {"agree": 3, "disagree": 0}, "mean_difference": -0.373, "mean_absolute_difference_as_percent_of_the_mean_size": 14.8, "mean_absolute_difference_in_changes_between_members_as_percent_of_their_mean_size": 2.7}, "LDA against r²SCAN+rVV10": {"on_each_member's_sign": {"agree": 3, "disagree": 0}, "on_each_pair's_order": {"agree": 3, "disagree": 0}, "mean_difference": -0.393, "mean_absolute_difference_as_percent_of_the_mean_size": 15.6, "mean_absolute_difference_in_changes_between_members_as_percent_of_their_mean_size": 8.2}, "HSE06 against r²SCAN+rVV10": {"on_each_member's_sign": {"agree": 3, "disagree": 0}, "on_each_pair's_order": {"agree": 3, "disagree": 0}, "mean_difference": 1.17, "mean_absolute_difference_as_percent_of_the_mean_size": 46.4, "mean_absolute_difference_in_changes_between_members_as_percent_of_their_mean_size": 6.8}, "dielectric-dependent hybrid against r²SCAN+rVV10": {"on_each_member's_sign": {"agree": 3, "disagree": 0}, "on_each_pair's_order": {"agree": 3, "disagree": 0}, "mean_difference": 1.16, "mean_absolute_difference_as_percent_of_the_mean_size": 46.0, "mean_absolute_difference_in_changes_between_members_as_percent_of_their_mean_size": 6.8}}}]}